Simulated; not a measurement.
{"film": "Ni2Si", "face": "δ-Ni₂Si(100)", "precursor": "Ni(iPr-amd)2", "co_reactants": ["SiHCl3", "H2"], "abbreviations": {"HiPr-amd": "N,N'-diisopropylacetamidine, C8H18N2", "iPr-amd": "N,N'-diisopropylacetamidinate, C8H17N2"}, "about": "A calculated cycle of thermal atomic layer deposition (ALD), in growth on one face of the film itself, so it says nothing of nucleation on another material. Its values are calculated, and use a measurement only where they say so. The precursor and the process may never have been tried, and volatility wasn't calculated. * marks an adsorbed species, (g) a gas and (s) a solid. Formulas show which atoms are joined, and no multiple bonds.", "caveat": "In rev-vdW-DF2's tests of this slab with Cl, CO and an adatom, a finer k-mesh than the energies' moved an energy of adsorption by up to 0.007 eV (0.5%), a wider cell (where the site was the same) by 0.009 eV (0.7%), and more held layers by 0.07 eV (5.0%), where the percentages are of those energies' mean size. The film is taken to be this form of the crystal, though it may grow in another, or be amorphous.", "series": ["Thermal ALD on δ-Ni₂Si(100) with SiHCl3 and then H2, in which the metal's precursor changes", "Thermal ALD on δ-Ni₂Si(100) from Ni(iPr-amd)2, in which the co-reactant changes", "Thermal ALD from Ni(iPr-amd)2 and SiHCl3 and then H2, in which the film or its face changes"], "conditions": "Ni(iPr-amd)2 at 10 Pa for 2 s, then SiHCl3 at 100 Pa for 10 s, then H2 at 100 Pa for 10 s, each followed by 5 s in vacuum.", "method": {"slab": "The slab was cut from the crystal at rev-vdW-DF2's lattice (a = 5.016, b = 3.715, c = 7.040 Å), and is 6.9 Å thick, with its lowest 44% of atoms held and Ni outermost. In rev-vdW-DF2 it had the lowest surface energy, by only 1 to 3%, of 57 endings of 9 low-index faces that aren't polar, each in its smallest cell, at chemical potentials midway between those of the film's equilibria with its two neighbouring solids.", "dft": "Plane-wave PAW DFT in our DFT code. Each adsorbed fragment and each step was calculated alone on a slab about 11 to 14 Å wide. Learned potentials proposed poses and paths, and rev-vdW-DF2 gave the structures and the adsorbates' harmonic vibrations. r²SCAN+rVV10, optB88-vdW and RPBE are single points on those. optB88-vdW is close kin to rev-vdW-DF2, so their agreement shows little. RPBE has no dispersion, and can leave a molecule unbound on those structures, which acts as a false barrier to its landing, so its kinetics means little for bulky precursors.", "network": "The steps were listed by rule: the loss of each ligand, the scissions of small fragments, chosen transfers of H and of ligands, and the ways to volatile products. A step outside that list may be faster. A metal complex or silane that any of our cycles doses is taken only in the pose in which it lands, even where a step makes it on the face. Some have a form that is lower by 0.2 to about 2 eV, so such a step can be far too slow. A larger ligand breaks down only by the one or two routes that a rough search with the learned potential PET-MAD found easiest, and takes H in one order. That choice matters: for one Ru precursor, adding other cycles' carbon fragments cut the growth 7 to 600 times, and the precursor's own deposition thousands of times.", "rates": "Harmonic transition-state theory, on the adsorbates' own modes less a saddle's lowest, with those under 50 cm⁻¹ raised to that, and ideal gases with their full entropy. There's no tunnelling, and equivalent paths count once. Diffusion and a molecule's landing in its adsorbed state are assumed to have no barrier. An atom joins or leaves a solid, with no barrier, as a bare adatom. On a flat face a lone one usually lies well above the solid, so the last ligand may leave more easily at a real step or island. A metal atom can also do so with one of the face's O, as at a kink, and in a further run with one halogen. Either can give etching, which may or may not be real. Where DFT's layers of a compound film's own elements, or of Al or Zn, gather into islands, atoms also pass straight between those and the solids, which can speed etching as well as growth, though a step's values are a lone adatom's. Other atoms first have to leave theirs.", "simulation": "Our own mean-field rate equations, with 15 sites a nm² and nothing fitted to measurements, ran from the clean face for up to 100 cycles. Residues can go on building up for thousands, so even a growth that isn't marked as still changing may later fall, or stop. By-products never return, one with a metal, Si or B but no C or H leaves no faster than its vapour pressure in that functional allows (where it isn't also a reactant, and the calculated solids and 100 Pa of O2 can make it up; RPBE's is often many powers of ten above the others', and can give false etching), and the face keeps its structure. In a cycle, residues stay on top and block the face, and a solid that their chemical potentials favour is only noted. The precursor was also run by itself, on the steps that all its cycles on this face share, and once more with its metal's carbides, nitrides, oxides and phosphides free to grow and one atomic layer of the film within reach. Any carbon of its own can also become graphite, with no barrier, in a third such run, and in no other. In those three its own O, and its N except on a nitride, are crowded as its other fragments are. No other solid has a surface of its own, so the model can miss the growth of an oxide that ends a real window. The cycles ended sooner only where they repeated exactly, or were very slow to integrate. Any others are marked as still changing if their deposit varied by over 5% plus 0.005 atoms a nm² in the last 30, unless they swing. A swing's mean can depend on the time steps. The metal and each calculated compound of the film's two elements can grow, with no barrier to nucleation or to mixing, though a bare metal atom reaches a compound only through its pure solid, and one atomic layer of the earlier film can react in each cycle, or in the whole of a reactant's run by itself. Many windows rest on that depth. Si or B that nothing takes up stays adsorbed, so its dose limits itself by assumption. Bare foreign adatoms that are under 1e-20 a site name no solid, unless the face also holds islands of them, or bare carbon chains.", "crowding": "A fragment's binding weakens as in DFT's layers of it, or of one with the same two or more atoms other than H, and steeply beyond the densest, which a small cell can make too sharp for a large ligand. Any other, and NH3, is raised by the layer's spreading pressure times its van der Waals footprint, and if it's volatile by at most its binding. Any attraction in DFT's layers is left out, unless single atoms gather into islands. A gas with a calculated vapour pressure counts as volatile above 1e-4 Pa, a sharp switch that can itself start or stop the growth. Only this cycle's own layers lend their curves, so another cycle on this face may crowd the same fragment differently. A molecule that may lie on top of the layer takes almost no room, so one that evaporates slowly can pile up past a layer. A metal complex's saddle is raised as its reactants are, and any other by the mean of its two sides. There are no hydrogen bonds between unlike species, so NH3 and H2O are hindered too much. In 5678 of our rev-vdW-DF2 calculations of a fragment or a saddle in a layer of another, made after this rule was chosen, the mean rise was 0.52 eV, and 0.80 eV by this rule, whose mean error was 0.50 eV (77% of the rises' mean size). 40% of those layers were of O, CO, Cl or F, and 75% on pure metals. A full layer can jam, since a step's products need their whole size in it, which can give a false lack of growth. Growth can be very sensitive to those sizes: making one residue 7% smaller cut one cycle's a hundredfold, and giving fragments that differ only in H their own sizes, in place of one, moved some onsets by over 200 K, in several functionals alike. The model also assumes that H crowds only H, that bare metal atoms crowd only each other, that a co-reactant's own O, N, halogen, Si, B, Al or Zn species crowd only each other (but for O beside a halide or oxide precursor), and that all the rest crowd each other. In DFT's layers those groups do crowd each other. The assumption stands in for a real layer's defects and for reactions on top of it, so the groups' amounts can add up to more than a real face holds. One further run has a single group. Where a layer was calculated in two cells, and its lone fragment binds more strongly in the wider one than in the narrower, that gain is left out, as is any smaller repulsion."}, "checks_against_measurements": ["This model missed our pass mark against published processes (70% of each outcome right, and temperatures within 50 K, better than guessing their median and 75% in order). So did an earlier version, whose cases guided its changes. It ran at its own doses, on flat faces, and is fitted to no case, but wasn't built blind to any. Growth counted, self-limited or not, at any temperature that the paper tried, unless one foreign solid stayed favoured. The figures are rev-vdW-DF2's. Its new cases are too few for a pass. Of 6 processes that grew the metal, it grew it in 3, but all of those are just old cases with one more dose. In 6 that grew an oxide or a nitride, it grew no metal, but nothing else either. For 7 precursors, its temperatures of decomposition were a mean 219 K from the published ones (42% of the absolute temperature; +162 K with its sign), or 120 K (23%; +40 K) if their carbon can become graphite, against 85 K for guessing their median. Many of the published ones are only upper bounds, and one is disputed. On the old cases, which are no test of the changes, it grew the metal in 19 of the 24 that did (RPBE in 4, and rev-vdW-DF2 in 2 if every adsorbate crowds every other), and wrongly in 3 of the 11 that didn't. It was off by 78 K (16%; +58 K) in 18 lowest reported temperatures of growth, against 47 K for guessing, and by 267 K (50%; +255 K) in 8 of decomposition, or 126 K (24%; +37 K) with graphite, against 86 K. Temperatures outside 50 to 650 °C count as those ends, and without graphite 9 of the 15 precursors didn't decompose below 650 °C. Most of the processes that grew the metal burn the ligands of Ru, Rh or Ir, and none confirms the model's growth from a chloride, or of a silicide or an aluminide.", "Against the tabulated enthalpies of 26 whole reactions of 12 precursors (halides, carbonyls and RuO₄), for each molecule of precursor, the mean absolute error was 1.57 eV (47% of the mean size) in rev-vdW-DF2, 1.59 (47%) in r²SCAN+rVV10, 1.94 (57%) in optB88-vdW and 1.76 (52%) in RPBE. Every one was too far uphill in every method, so the methods' spread doesn't show this error. VASP repeated three of them in all but RPBE, and was a further 0.05 to 0.36 eV uphill (2% to 13% of the error). In rev-vdW-DF2, 93 differences between them of over 0.3 eV (5.1 on average) were 15% off, and 95% had the right sign. So rev-vdW-DF2 missed our pass mark (0.5 eV and 15%). For 3 that burn two precursors' ligands, the mean absolute error was 5.53 eV (8.9% of the mean size) in rev-vdW-DF2, 4.46 (7.1%) in r²SCAN+rVV10, 5.67 (9.1%) in optB88-vdW and 4.88 (7.8%) in RPBE. So rev-vdW-DF2 missed our pass mark (the same).", "Against 15 barriers of small molecules on Ru, Rh, Ir and NiAl, derived from measurements (three are those of functionals that match molecular beams, one of them RPBE), the mean absolute error was 0.41 eV (46% of the mean size) in rev-vdW-DF2, 0.50 (55%) in r²SCAN+rVV10, 0.35 (39%) in optB88-vdW and 0.16 (18%) in RPBE. On average rev-vdW-DF2 put the 7 from the gas 0.56 eV (77%) too low, the 5 splittings on the surface 0.29 eV (31%) too low and the 3 recombinations 0.28 eV (22%) too high. In rev-vdW-DF2, 29 differences between them of over 0.2 eV (0.87 on average) were 58% off, and 86% had the right sign. So rev-vdW-DF2 missed our pass mark (0.2 eV and 25%, with differences under 50% off and 85% right in sign). RPBE met it. Trends between faces are barely tested. No measured case had a halogen, a precursor or a large ligand, or was on Mo or a silicide.", "Against 9 binding energies of H, O and small molecules on Ru, Rh and Ir, derived from measurements, the mean absolute error was 0.33 eV (29% of the mean size) in rev-vdW-DF2, 0.49 (43%) in r²SCAN+rVV10, 0.33 (29%) in optB88-vdW and 0.29 (25%) in RPBE. In rev-vdW-DF2, all of them were too strong. RPBE's error is mostly that of NH₃ and two alkanes, which it binds too weakly or not at all. In rev-vdW-DF2, 7 differences between them of over 0.2 eV (0.61 on average) were 25% off, and 100% had the right sign. So rev-vdW-DF2 missed our pass mark (0.2 eV and 25%, with differences under 50% off and 85% right in sign). Trends between faces are barely tested. No measured case had a halogen, a precursor or a large ligand, or was on Mo or a compound."], "this_network": {"fragments": 89, "steps": {"with a saddle": 128, "with an estimated top": 2, "dropped, since a fragment of theirs falls apart by itself": 1}, "layers": 18}, "how_steps_are_given": "Each functional's list is the reaction energy and the barrier (electronic, in eV), and log10 of the rate constant per second at 200, 300 and 400 °C. All are for the bare face, and count from reactants that lie apart, so crowding changes them. A rate is the constant times each reactant's coverage, and a landing's is for one site at its dose's pressure. The bonds and the prefactor are rev-vdW-DF2's, and the prefactor goes with the electronic barrier at 300 °C. The lists of fastest steps rank only scissions, chosen transfers and desorption, and not additions or most other reverse steps, which may be faster.", "cycle": {"simulation": "rev-vdW-DF2's at 125 °C", "outcome": "self-limited growth, off the film's composition", "its last cycle's balance for each Ni atom, to two figures, without traces but with side reactions, which an endless supply of gas can make huge": "Ni(iPr-amd)2(g) → 0.95 Ni(s) + 2 CH3CH(CH3)NC(CH3)NC(CH3)CH3(g) + 0.98 H2(g) + 0.054 HCl(g)", "route": "One closed route along that cycle's net flows, for one unit of Ni. Others run beside it, so its net reaction needn't be the balance. On balance this route takes up no SiHCl3 and H2.", "net": {"reaction": "Ni(iPr-amd)2(g) → Ni(s) + 2 CH3CH(CH3)NC(CH3)NC(CH3)CH3(g) + H2(g)", "electronic energy, and free energy at 200, 300 and 400 °C with each gas at 1 bar, in eV": {"rev-vdW-DF2": [0.79, -1.23, -1.58, -1.93], "r²SCAN+rVV10": [1.05, -0.97, -1.32, -1.67], "optB88-vdW": [0.88, -1.14, -1.49, -1.84], "RPBE": [0.09, -1.93, -2.29, -2.64]}, "agreement": "The functionals agree on the sign at 300 °C, where they differ by up to 0.97 eV, or 58% of its mean size.", "by_other_methods": {"about": "Enthalpy at 298 K, partly from measurement. The gases and the solid's free atoms are in each method, in Gaussians, with rev-vdW-DF2's vibrations. The atoms condense by their elements' measured enthalpies of sublimation (CRC Handbook, 2000), and a compound forms from its elements in rev-vdW-DF2. It has no spin–orbit coupling, whose lowering of a heavy atom would put deposition further downhill. No rate or simulation uses it. Against the tabulated enthalpies of 12 reductions of gaseous halides and oxides by H₂, the mean absolute error was 0.46 eV (20% of the mean size) in ωB97M-V, 0.55 (23%) in ωB97M(2) and 0.35 (15%) in CCSD(T). So ωB97M-V missed our pass mark (0.5 eV and 15%). On the 26 reactions by which the slabs' methods were checked, the mean absolute error was 0.72 eV (21% of the mean size) in ωB97M-V, 0.85 (25%) in ωB97M(2) and 0.32 (9.4%) in CCSD(T). On the 3 that burn ligands, the mean absolute error was 1.68 eV (2.7% of the mean size) in ωB97M-V, 1.68 (2.7%) in ωB97M(2) and 0.32 (2.1%) in CCSD(T) (on the 1 that gave a value). No scored case had Rh or Ir. The double hybrid ωB97M(2) can break down on Ni and Co complexes: it gives 4.0 eV for Ni(CO)4 → Ni + 4 CO, over twice CCSD(T)'s 1.9. No scored case had Co.", "enthalpy_at_25_°C_eV": {"ωB97M-V": 0.58, "ωB97M(2)": 0.9}}}, "doses": [{"dose": "Ni(iPr-amd)2", "sum": "Ni(iPr-amd)2(g) → Ni(s) + 2 CH3CH(CH3)NC(CH3)NC(CH3)CH3(g) + H2(g)", "steps": [{"step": "Ni(iPr-amd)2(g) → Ni(iPr-amd)2*", "rev-vdW-DF2": [-3.2, 0.0, 3.6, 3.6, 3.6], "r²SCAN+rVV10": [-3.63, 0.0, 3.6, 3.6, 3.6], "optB88-vdW": [-3.41, 0.0, 3.6, 3.6, 3.6], "RPBE": [0.15, 0.15, -7.3, -6.9, -6.6]}, {"step": "Ni(iPr-amd)2* → Ni(iPr-amd)* + iPr-amd*", "note": "Its top is the highest of several saddles.", "rev-vdW-DF2": [-1.84, 7.5, 8.6, 9.4], "r²SCAN+rVV10": [-1.83, 0.83, 5.0, 6.5, 7.6], "optB88-vdW": [-1.7, 7.5, 8.6, 9.3], "RPBE": [-1.78, 0.37, 9.9, 10.5, 11.0], "bonds_at_the_saddle": "Ni–N 3.41 Å", "log10_prefactor": 13.8}, {"step": "Ni(iPr-amd)* → Ni(CH3CH(CH3)NC(CH3)NC(CH3)CH3)* + H*", "times": "2", "rev-vdW-DF2": [0.1, 0.62, 8.6, 9.6, 10.2], "r²SCAN+rVV10": [0.09, 0.62, 8.6, 9.5, 10.2], "optB88-vdW": [0.21, 0.74, 7.3, 8.5, 9.3], "RPBE": [-0.22, 0.25, 12.5, 12.8, 13.0], "bonds_at_the_saddle": "C–H 1.55 Å", "log10_prefactor": 15.0}, {"step": "Ni(CH3CH(CH3)NC(CH3)NC(CH3)CH3)* → Ni* + CH3CH(CH3)NC(CH3)NC(CH3)CH3*", "times": "2", "rev-vdW-DF2": [0.13, 0.27, 9.4, 10.0, 10.3], "r²SCAN+rVV10": [0.21, 0.33, 8.8, 9.4, 9.8], "optB88-vdW": [0.09, 0.23, 9.8, 10.3, 10.6], "RPBE": [0.13, 0.35, 8.5, 9.2, 9.7], "bonds_at_the_saddle": "Ni–N 2.71 Å", "log10_prefactor": 12.3}, {"step": "Ni* + iPr-amd* → Ni(iPr-amd)*", "rev-vdW-DF2": [-0.05, 0.47, 7.7, 8.5, 9.2], "r²SCAN+rVV10": [-0.2, 0.39, 8.6, 9.3, 9.8], "optB88-vdW": [0.04, 0.56, 6.8, 7.8, 8.5], "RPBE": [0.25, 0.45, 8.0, 8.8, 9.4], "bonds_at_the_saddle": "Ni–N 2.84 Å", "log10_prefactor": 12.7}, {"step": "CH3CH(CH3)NC(CH3)NC(CH3)CH3* → CH3CH(CH3)NC(CH3)NC(CH3)CH3(g)", "times": "2", "rev-vdW-DF2": [2.45, 2.45, -5.5, -1.1, 2.0], "r²SCAN+rVV10": [2.8, 2.8, -9.2, -4.1, -0.6], "optB88-vdW": [2.47, 2.47, -5.7, -1.2, 1.9], "RPBE": [0.6, 0.6, 13.0, 13.1, 13.1], "log10_prefactor": 20.5}, {"step": "2 H* → H2*", "rev-vdW-DF2": [-0.04, 0.4, 9.3, 10.1, 10.7], "r²SCAN+rVV10": [-0.05, 0.37, 9.7, 10.4, 10.9], "optB88-vdW": [-0.09, 0.4, 9.4, 10.2, 10.7], "RPBE": [-0.01, 0.47, 8.7, 9.6, 10.2], "bonds_at_the_saddle": "H–H 1.59 Å", "log10_prefactor": 13.7}, {"step": "H2* → H2(g)", "rev-vdW-DF2": [0.58, 0.58, 9.0, 9.9, 10.6], "r²SCAN+rVV10": [0.73, 0.73, 7.4, 8.6, 9.5], "optB88-vdW": [0.52, 0.52, 9.7, 10.5, 11.1], "RPBE": [0.37, 0.37, 11.2, 11.7, 12.1], "log10_prefactor": 15.0}, {"step": "Ni* → Ni(s)", "reaction_energy_eV": {"rev-vdW-DF2": -0.06, "r²SCAN+rVV10": -0.2, "optB88-vdW": -0.02, "RPBE": 0.08}}]}]}, "competing_reactions": {"fastest_steps_of_each_reactant_and_ligand": {"Ni(iPr-amd)2*": [{"step": "Ni(iPr-amd)2* → Ni(iPr-amd)* + iPr-amd*", "values": "as above"}, {"step": "Ni(iPr-amd)2* → Ni(CH3CH(CH3)NC(CH3)NC(CH3)CH3)(iPr-amd)* + H*", "rev-vdW-DF2": [-0.75, 0.9, 4.4, 5.8, 6.9], "r²SCAN+rVV10": [-0.74, 0.92, 4.2, 5.7, 6.7], "optB88-vdW": [-0.54, 0.97, 3.7, 5.2, 6.3], "RPBE": [-0.34, 1.11, 2.2, 4.0, 5.3], "bonds_at_the_saddle": "C–H 1.70 Å", "log10_prefactor": 13.7}, {"step": "Ni(iPr-amd)2* + H* → Ni(iPr-amd)* + HiPr-amd*", "note": "Its top isn't a converged saddle, but is held where a learned potential's was.", "rev-vdW-DF2": [-1.86, 0.6, 2.9, 4.6], "r²SCAN+rVV10": [-1.86, 1.45, -0.6, 1.9, 3.7], "optB88-vdW": [-1.7, 1.45, -0.6, 1.9, 3.7], "RPBE": [-1.98, 1.58, -2.0, 0.7, 2.7], "log10_prefactor": 14.6}, {"step": "Ni(iPr-amd)2* → Ni(iPr-amd)2(g)", "rev-vdW-DF2": [3.2, 3.2, -11.6, -5.8, -1.7], "r²SCAN+rVV10": [3.63, 3.63, -16.3, -9.6, -5.0], "optB88-vdW": [3.41, 3.41, -13.9, -7.7, -3.3], "RPBE": [-0.15, 0.0, 13.0, 13.1, 13.1], "log10_prefactor": 22.3}], "SiHCl3*": [{"step": "SiHCl3* → SiCl3* + H*", "rev-vdW-DF2": [-0.25, 0.04, 12.9, 13.0, 13.0], "r²SCAN+rVV10": [-0.22, 0.06, 12.7, 12.8, 12.9], "optB88-vdW": [-0.24, 0.03, 13.0, 13.0, 13.0], "RPBE": [-0.23, 0.06, 12.6, 12.7, 12.8], "bonds_at_the_saddle": "Si–H 2.23 Å", "log10_prefactor": 13.3}, {"step": "SiHCl3* → SiHCl2* + Cl*", "rev-vdW-DF2": [-0.68, 0.26, 9.6, 10.1, 10.4], "r²SCAN+rVV10": [-0.83, 0.28, 9.4, 9.9, 10.3], "optB88-vdW": [-0.53, 0.28, 9.4, 9.9, 10.3], "RPBE": [-0.44, 0.3, 9.2, 9.7, 10.1], "bonds_at_the_saddle": "Si–Cl 2.37 Å", "log10_prefactor": 12.4}, {"step": "SiHCl3* → SiHCl3(g)", "rev-vdW-DF2": [1.57, 1.57, 0.3, 3.1, 5.0], "r²SCAN+rVV10": [1.81, 1.81, -2.3, 1.0, 3.2], "optB88-vdW": [1.52, 1.52, 0.9, 3.6, 5.4], "RPBE": [0.62, 0.62, 10.4, 11.4, 12.1], "log10_prefactor": 16.9}], "H2*": [{"step": "H2* → 2 H*", "rev-vdW-DF2": [0.04, 0.44, 9.3, 10.0, 10.5], "r²SCAN+rVV10": [0.05, 0.41, 9.6, 10.2, 10.7], "optB88-vdW": [0.09, 0.48, 8.9, 9.6, 10.2], "RPBE": [0.01, 0.48, 8.9, 9.7, 10.2], "bonds_at_the_saddle": "H–H 1.59 Å", "log10_prefactor": 13.9}, {"step": "H2* → H2(g)", "values": "as above"}], "iPr-amd*": [{"step": "iPr-amd* → CH3CH(CH3)NC(CH3)NC(CH3)CH3* + H*", "rev-vdW-DF2": [0.19, 0.95, 4.9, 6.4, 7.4], "r²SCAN+rVV10": [0.11, 0.83, 6.1, 7.4, 8.3], "optB88-vdW": [0.34, 1.12, 3.0, 4.9, 6.1], "RPBE": [0.17, 0.93, 5.0, 6.5, 7.5], "bonds_at_the_saddle": "C–H 1.49 Å", "log10_prefactor": 14.7}]}, "the_precursor_alone": {"about": "One dose and purge of the precursor on the clean face at 400 °C, in rev-vdW-DF2's simulation.", "gases_given_off_less_taken_up_per_nm2": {"CH3CH(CH3)NC(CH3)NC(CH3)CH3(g)": 1300, "H2(g)": 760, "Ni(iPr-amd)2(g)": -680, "C2H2(g)": 51, "HCN(g)": 37, "CH2CNH(g)": 0.39, "CH3C(CH2)NC(CH3)NC(CH3)CH3(g)": 0.051}, "left_on_each_nm2": {"C2*": 4.9, "Ni*": 3.9}, "one_of_its_routes": "Ni(iPr-amd)2(g) → Ni(s) + 2 CH3CH(CH3)NC(CH3)NC(CH3)CH3(g) + H2(g)", "steps": [{"step": "Ni(iPr-amd)2(g) → Ni(iPr-amd)2*", "values": "as above"}, {"step": "Ni(iPr-amd)2* → Ni(iPr-amd)* + iPr-amd*", "values": "as above"}, {"step": "Ni(iPr-amd)* → Ni(CH3CH(CH3)NC(CH3)NC(CH3)CH3)* + H*", "times": "2", "values": "as above"}, {"step": "Ni(CH3CH(CH3)NC(CH3)NC(CH3)CH3)* → Ni* + CH3CH(CH3)NC(CH3)NC(CH3)CH3*", "times": "2", "values": "as above"}, {"step": "Ni* + iPr-amd* → Ni(iPr-amd)*", "values": "as above"}, {"step": "CH3CH(CH3)NC(CH3)NC(CH3)CH3* → CH3CH(CH3)NC(CH3)NC(CH3)CH3(g)", "times": "2", "values": "as above"}, {"step": "2 H* → H2*", "values": "as above"}, {"step": "H2* → H2(g)", "values": "as above"}, {"step": "Ni* → Ni(s)", "values": "as above"}]}, "by_thermodynamics": {"about": "Each reactant's most favourable overall reaction by itself or with the film, whatever its rate, among the calculated solids and this network's gases, by rev-vdW-DF2's free energy at 300 °C.", "Ni(iPr-amd)2": {"reaction": "15 Ni2Si(s) + Ni(iPr-amd)2(g) → Ni31Si12(s) + Si3N4(s) + 15/2 C(s) + 17/2 CH4(g)", "electronic energy, and free energy at 200, 300 and 400 °C with each gas at 1 bar, in eV": {"rev-vdW-DF2": [-9.05, -14.15, -15.05, -15.93], "r²SCAN+rVV10": [-9.67, -14.78, -15.68, -16.55], "optB88-vdW": [-9.97, -15.07, -15.97, -16.85], "RPBE": [-8.46, -13.56, -14.46, -15.34]}, "agreement": "The functionals agree on the sign at 300 °C, where they differ by up to 1.51 eV, or 10% of its mean size."}, "SiHCl3": {"reaction": "1/4 Ni2Si(s) + SiHCl3(g) → 1/2 NiSi(s) + 3/4 SiCl4(g) + 1/2 H2(g)", "electronic energy, and free energy at 200, 300 and 400 °C with each gas at 1 bar, in eV": {"rev-vdW-DF2": [-0.1, -0.16, -0.17, -0.18], "r²SCAN+rVV10": [-0.08, -0.15, -0.16, -0.17], "optB88-vdW": [-0.07, -0.13, -0.14, -0.15], "RPBE": [0.0, -0.07, -0.07, -0.08]}, "agreement": "The functionals agree on the sign at 300 °C, where they differ by up to 0.10 eV, or 74% of its mean size."}, "H2": "none"}, "decomposition_in_the_gas": {"method": "Single points in Gaussian bases in our DFT code, on PBE0-D3(BJ) structures, for the single steps that a search with the learned potential OrbMol-v2 found likeliest. Saddles have transition-state theory's rates, and bonds that break without one a ceiling, from rejoining at every collision. The rates are for 10 Pa of the vapour in 100 Pa of N2, and are forward ones alone, so less is lost where the products rejoin. Surfaces, chains and routes of several steps aren't counted, and can be far faster. Against 5 measured rates of silanes' and aluminium alkyls' eliminations at high pressure, the rates were off by a mean factor of 18.1 in ωB97M-V, 19.8 in PBE0-D3(BJ) and 86.0 in r²SCAN-D4. As free-energy barriers, in ωB97M-V, 8 differences between them of over 0.2 eV (0.68 on average) were 29% off, and 100% had the right sign. So ωB97M-V missed our pass mark (tenfold, with differences under 50% off and 85% right in sign). No transition metal's rate was checked, nor the slowing at low pressure. These rates aren't in the simulation.", "Ni(iPr-amd)2": {"no_result": "It isn't given here."}, "SiHCl3": {"fastest_at_400_°C": "SiHCl3 → SiCl2 + HCl", "log10 of the calculated channels' forward rate per second at 200, 300 and 400 °C": {"ωB97M-V": [-18.0, -12.5, -8.6], "PBE0-D3(BJ)": [-16.2, -11.0, -7.4], "r²SCAN-D4": [-15.6, -10.5, -7.0], "ωB97M(2)": [-18.8, -13.1, -9.2], "CCSD(T)": [-18.4, -12.8, -8.9]}}, "H2": {"fastest_at_400_°C": "H2 → 2 H", "log10 of a ceiling on the calculated channels' forward rate per second at 200, 300 and 400 °C": {"ωB97M-V": [-39.8, -31.6, -25.8], "PBE0-D3(BJ)": [-38.0, -30.1, -24.5], "r²SCAN-D4": [-39.4, -31.3, -25.6], "ωB97M(2)": [-39.8, -31.6, -25.8], "CCSD(T)": [-40.2, -31.9, -26.1]}}}}, "simulated_growth": {"about": "Simulated every 25 °C. Growth is the metal's atoms a nm² in the last cycle, and counts from 0.15. It's unlimited, as in chemical vapour deposition, if it's over 30 or if a dose of the precursor by itself still deposits over a quarter as much after 200 to 1,900 s of it, on the shared steps, which lack any traps or routes that this cycle's add. That deposit may then still be changing, by tenfold or more. What one reactant deposits otherwise is named at about that share, and etching is a net loss of the metal. Such rates assume an endless supply of gas. Self-limited growth needn't be saturated, since the cycle may clear the residues that stop a reactant by itself. A window is where growth is self-limited, the metal's share of the deposit is within 9 at.% of the film's, the precursor doesn't go on depositing with its residues, and no foreign solid is named. One is named only if it's favoured at the end of every dose (in unlimited growth, of the precursor's), among the elements and the incomplete set of compounds, nearly all binary, that were calculated. The face also has to hold over one atom a nm² of each of its foreign elements, even if only in whole ligands, so a solid may be favoured within a window too. Of several, the one that gains most for each of its atoms is named, though another may be more stable. All four functionals put every checked deposition from a halide, a carbonyl or RuO4 too far uphill, by about half of its enthalpy's mean size, so a lack of growth, or etching, may be false even where they agree.", "doubt": "Any metal from the precursor by itself grows at this compound face's rates, though it would soon cover the face, so such growth may be false. The precursor's carbon has no sink in the model's main runs, so any that stays shuts the face, and limits the growth by assumption. A lack of deposition by the precursor alone, or a window's upper end, is therefore no sign that it's stable. In the other limit, if its carbon can also become graphite with no barrier, which may be too easy, the precursor alone first goes on depositing at 200 °C in rev-vdW-DF2. Only bare C atoms and chains become graphite, so any other fragments can jam the face, and delay that by over 100 K. Up to 400 °C the film is etched as NiCl2 in only some functionals (300 to 400 °C in RPBE), so that may be their error. At 300 °C that gas's vapour pressure is about 1e-2 Pa in rev-vdW-DF2, 1e-7 Pa in r²SCAN+rVV10, 1e-4 Pa in optB88-vdW and 1e8 Pa in RPBE.", "rev-vdW-DF2": {"outcomes": {"50 to 150 °C": "self-limited growth, off the film's composition", "175 °C": "self-limited growth, off the film's composition, with solid C favoured", "200 to 275 °C": "unlimited growth, off the film's composition, with solid C favoured", "300 to 325 °C": "unlimited growth, with solid C favoured", "350 to 375 °C": "unlimited growth, off the film's composition, with solid C favoured", "400 °C": "unlimited growth, off the film's composition, with solid C favoured; the precursor by itself deposits more if its residues can form Ni3C (which is unstable to its elements at 300 °C, and so stands for an impure film)", "425 to 650 °C": "unlimited growth, with solid C favoured; the precursor by itself deposits more if its residues can form Ni3C (which is unstable to its elements at 300 °C, and so stands for an impure film)"}, "°C": [100, 150, 200, 250, 300, 350, 400], "Ni in a cycle": [17, 28, 31, 42, 40, 170, 630], "Si in a cycle": [0.11, 0.84, 1.5, 4.7, 20, 52, 170], "Ni from the precursor alone, with no sink for its carbon": [0.029, 0.029, 0.65, 10, 73, 220, 700], "the same if its residues can form solids": [0.029, 0.031, 0.86, 12, 66, 240, 880], "Ni from the precursor alone, if its residues can form solids, and its carbon graphite, with no barrier": [0.029, 0.032, 0.86, 12, 47, 230, 900], "C left in broken ligands by its first dose": [16, 15, 16, 15, 14, 9.9, 9.8]}, "r²SCAN+rVV10": {"outcomes": {"50 to 125 °C": "no growth of Ni2Si", "150 °C": "no growth of Ni2Si; a dose converts or removes nearly all of the main solid within reach, so the amounts may depend on that assumed depth", "175 °C": "no growth of Ni2Si", "200 to 250 °C": "self-limited growth, off the film's composition, with solid Si3N4 favoured", "275 to 400 °C": "unlimited growth, off the film's composition, with solid C favoured; the precursor by itself deposits more if its residues can form Ni3C (which is unstable to its elements at 300 °C, and so stands for an impure film)", "425 to 650 °C": "unlimited growth, with solid C favoured; the precursor by itself deposits more if its residues can form Ni3C (which is unstable to its elements at 300 °C, and so stands for an impure film)"}, "°C": [100, 150, 200, 250, 300, 350, 400], "Ni in a cycle": [0.085, 0.12, 0.16, 0.63, 1.5, 3.8, 18], "Si in a cycle": [0.043, 0.084, 0.15, 1.3, 2.9, 15], "Ni from the precursor alone, with no sink for its carbon": [0, 0, 0, 0.086, 1.2, 5.8, 17], "the same if its residues can form solids": [0, 0, 0, 0.14, 1.5, 8.4, 22], "Ni from the precursor alone, if its residues can form solids, and its carbon graphite, with no barrier": [0, 0, 0, 0.13, 1.4, 7.8, 40], "C left in broken ligands by its first dose": [16, 16, 15, 15, 15, 12, 13], "at_175_°C_where_the_cycles_give_no_growth": {"left_on_each_nm2": {"SiCl*": 2.7, "SiCl2*": 1.7, "Si*": 1.5, "CH2C(CH)NC(CH3)NC(CH2)CH2*": 1.3}, "most_limiting_step": "CH3CH(CH3)NC(CH3)NC(CH3)CH3* → CH3CH(CH3)NC(CH3)NC(CH3)CH3(g), in the dose and purge of H2. Its barrier on the bare face is 2.80 eV. Made ten times faster both ways, it raises the growth a few cycles later from 0.13 to 0.35, the most of 15 tried that pile up no residue. Over the last 20 of 200 more cycles the mean growth is 0.36 with that haste, and 0.13 without."}}, "optB88-vdW": {"outcomes": {"50 to 75 °C": "unlimited growth, off the film's composition", "100 to 525 °C": "unlimited growth, off the film's composition, with solid C favoured", "550 to 650 °C": "unlimited growth, with solid C favoured"}, "°C": [100, 150, 200, 250, 300, 350, 400], "Ni in a cycle": [330, 110, 40, 45, 110, 480, 2000], "Si in a cycle": [0.031, 0.37, 1.2, 3.0, 7.1, 21, 97], "Ni from the precursor alone, with no sink for its carbon": [12, 4.7, 3.7, 28, 180, 510, 2000], "Ni from the precursor alone, if its residues can form solids, and its carbon graphite, with no barrier": [12, 4.7, 3.7, 28, 190, 500, 2100], "C left in broken ligands by its first dose": [18, 18, 18, 18, 18, 8.5, 7.9]}, "RPBE": {"outcomes": {"50 to 225 °C": "no growth of Ni2Si", "250 °C": "no growth of Ni2Si; a dose converts or removes nearly all of the main solid within reach, so the amounts may depend on that assumed depth", "275 °C": "no growth of Ni2Si", "300 to 650 °C": "etching; a dose converts or removes nearly all of the main solid within reach, so the amounts may depend on that assumed depth"}, "°C": [100, 150, 200, 250, 300, 350, 400], "Ni in a cycle": [0, 0, 0, 0, -1.1, -10, -10], "Si in a cycle": [0, 0, 0, 0, -0.55, -5.0, -5.0], "Ni from the precursor alone, with no sink for its carbon": [0, 0, 0, 0, 0, 0, 0], "Ni from the precursor alone, if its residues can form solids, and its carbon graphite, with no barrier": [0, 0, 0, 0, 0, 0, 0], "C left in broken ligands by its first dose": [0, 0, 0, 0, 0, 0, 0], "at_275_°C_where_the_cycles_give_no_growth": {"left_on_each_nm2": {"Ni*": 3.2}}}, "rev-vdW-DF2, if every adsorbate crowds every other": {"50 to 150 °C": "no growth of Ni2Si", "175 °C": "unlimited growth, off the film's composition", "200 to 600 °C": "unlimited growth, off the film's composition, with solid C favoured", "625 to 650 °C": "unlimited growth, with solid C favoured; the precursor by itself deposits more if its residues can form Ni3C (which is unstable to its elements at 300 °C, and so stands for an impure film)"}, "rev-vdW-DF2, if a metal atom can join or leave the film with one halogen, as at a kink": {"50 to 150 °C": "self-limited growth, off the film's composition", "175 °C": "self-limited growth, off the film's composition, with solid C favoured", "200 to 275 °C": "unlimited growth, off the film's composition, with solid C favoured", "300 to 325 °C": "unlimited growth, with solid C favoured", "350 to 375 °C": "unlimited growth, off the film's composition, with solid C favoured", "400 °C": "unlimited growth, off the film's composition, with solid C favoured; the precursor by itself deposits more if its residues can form Ni3C (which is unstable to its elements at 300 °C, and so stands for an impure film)", "425 to 650 °C": "unlimited growth, with solid C favoured; the precursor by itself deposits more if its residues can form Ni3C (which is unstable to its elements at 300 °C, and so stands for an impure film)"}}, "one_simulated_cycle": {"about": "Cycle 100 of rev-vdW-DF2's simulation at 125 °C, on each nm². Only the largest amounts are given.", "doses": [{"dose": "Ni(iPr-amd)2", "gases_given_off_less_taken_up": {"CH3CH(CH3)NC(CH3)NC(CH3)CH3(g)": 41, "H2(g)": 21, "Ni(iPr-amd)2(g)": -20}, "left_after_its_purge": {"Ni*": 2.7, "NiCl2*": 2.3, "NiCl*": 1.7, "CH2C(CH2)NC(CH3)NC(CH2)CH2*": 1.1, "CH2C(CH)NC(CH3)NC(CH2)CH2*": 0.75, "Cl*": 0.06}, "change_in_solids": {"Ni(s)": 20}}, {"dose": "SiHCl3", "gases_given_off_less_taken_up": {"SiHCl3(g)": -0.41, "H2(g)": 0.31, "SiCl4(g)": 0.029}, "left_after_its_purge": {"NiCl2*": 3.7, "Ni*": 2.7, "CH2C(CH)NC(CH3)NC(CH2)CH2*": 0.96, "CH2C(CH2)NC(CH3)NC(CH2)CH2*": 0.94, "Cl*": 0.1}, "change_in_solids": {"Ni(s)": -0.58, "Ni2Si(s)": 0.16, "Ni3Si(s)": 0.049}}, {"dose": "H2", "gases_given_off_less_taken_up": {"H2(g)": -1.2, "HCl(g)": 1.1, "CH3CH(CH3)NC(CH3)NC(CH3)CH3(g)": 0.17, "CH3C(CH2)NC(CH3)NC(CH3)CH3(g)": 0.033}, "left_after_its_purge": {"Ni*": 2.7, "NiCl2*": 2.3, "NiCl*": 1.7, "CH2C(CH2)NC(CH3)NC(CH2)CH2*": 1.0, "CH2C(CH)NC(CH3)NC(CH2)CH2*": 0.69, "Cl*": 0.06}, "change_in_solids": {"Ni(s)": -0.46, "Ni2Si(s)": -0.16, "Ni3Si(s)": 0.096}}]}, "simulated_window_up_to_400_°C": {"rev-vdW-DF2": "none", "r²SCAN+rVV10": "none", "optB88-vdW": "none", "RPBE": "none", "agreement": "No functional has one.", "rev-vdW-DF2, if every adsorbate crowds every other": "none", "rev-vdW-DF2, if a metal atom can join or leave the film with one halogen, as at a kink": "none", "self-limited growth, without the window's other conditions": {"rev-vdW-DF2": "50 to 175 °C", "r²SCAN+rVV10": "200 to 250 °C", "optB88-vdW": "none", "RPBE": "none"}}}